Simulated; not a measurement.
{"fragment": "CH2", "formula": "CH2", "covered_by": "(EtCp)*, 3 in the cell, or 1.9 a nm²", "abbreviations": {"EtCp": "ethylcyclopentadienyl, C7H9"}, "face": "Ru(0001)", "about": "Part of a network of reactions for the thermal atomic layer deposition of Ru on itself. The slab was cut from the crystal at rev-vdW-DF2's lattice (a = 2.711, c = 4.276 Å), and is 6.4 Å thick, with its lowest 50% of atoms held. In rev-vdW-DF2's tests of this slab with Cl, CO and an adatom, a finer k-mesh than the energies' moved an energy of adsorption by up to 0.01 eV (0.5%), a wider cell (where the site was the same) by 0.01 eV (0.6%), and more held layers by 0.07 eV (3.3%), where the percentages are of those energies' mean size.", "method": "Plane-wave PAW DFT in our DFT code. rev-vdW-DF2 made the structures and vibrations, from starts that learned potentials proposed, and r²SCAN+rVV10, optB88-vdW and RPBE are single points on those structures. optB88-vdW is close kin to rev-vdW-DF2, so their agreement shows little. RPBE has no dispersion, so it binds large fragments too weakly, to the slab and to each other. A star marks what is adsorbed. Energies are electronic, with no zero-point energy unless they say so. PET-MAD ran with D3 dispersion. The slab is Ru100, with its lowest 50 atoms held, in a cell of 1.59 nm² by 25 Å, with a dipole correction. Its k-mesh is 2×2 shifted for structures and 3×3 shifted for energies, which are extrapolated from a Gaussian smearing of 0.2 eV. Each energy had a search for lower electronic states. rev-vdW-DF2's also tested for a magnet, and the other methods have spin only where it found one. In a bond or a structure the slab's atoms are marked (s) and the layer's (l), and z is from the slab's highest atom under the layer alone. Atoms count as bonded within 1.22 times the sum of their covalent radii plus 0.1 Å, and hollows of different stacking aren't told apart. Wavenumbers are with the slab held still, so by the reduced mass the stretch of a bond to one of its atoms is too low, by up to about half where that atom is much the lighter. The layer is held still too, so the stretch of a heavy atom's bond to one of its light atoms can be several times too low. The layer's copies are spectators, and whatever the equation names is added to them. Every structure has that same count, which stay whole on the slab but are arranged anew, and its energy is taken against the layer alone, as its own search arranged it, which needn't be the lowest way. What is added can squeeze the spectators into the rest of a small cell, which can cost more than on a wide face at this coverage. Only a metal atom that is added, bare or in a complex, may bond to spectators, and not if one of its ligands is their like. Any other bond to one counts as another species, and so as another step. Whether such a layer would form, or last at a process's temperature, isn't tested here.", "the_layer_alone_in_rev-vdW-DF2": {"copies_by_their_bonds": {"C to 1 Ru (×4); C to 2 Ru": 2, "C to 1 Ru (×5)": 1}}, "known_errors": ["Against 9 binding energies of H, O and small molecules on Ru, Rh and Ir, derived from measurements, the mean absolute error was 0.33 eV (29% of the mean size) in rev-vdW-DF2, 0.49 (43%) in r²SCAN+rVV10, 0.33 (29%) in optB88-vdW and 0.29 (25%) in RPBE. In rev-vdW-DF2, all of them were too strong. RPBE's error is mostly that of NH₃ and two alkanes, which it binds too weakly or not at all. In rev-vdW-DF2, 7 differences between them of over 0.2 eV (0.61 on average) were 25% off, and 100% had the right sign. So rev-vdW-DF2 missed our pass mark (0.2 eV and 25%, with differences under 50% off and 85% right in sign). Trends between faces are barely tested. No measured case had a halogen, a precursor or a large ligand, or was on Mo or a compound.", "That check is of clean faces. Among spectators only two values were checked, water's binding among O on Ru and CO's barrier to burning among O on Rh (with 0.44 of a layer, against the measured 0.5), and the mean absolute error was 0.18 eV (20% of the mean size) in rev-vdW-DF2, 0.33 (37%) in r²SCAN+rVV10, 0.18 (21%) in optB88-vdW and 0.27 (30%) in RPBE. These are too few for a pass.", "A lower arrangement may exist. A fragment that is no step's reactant has seldom had such a start.", "Of 161 random states and tops on covered faces, a search twice as long from another seed found one lower by over 0.1 eV for 29 (18%), by 1.12 eV at most, and only a higher one for 25. It found one for 1 of the 2 that had none.", "In 14 random cases with no spin in the narrower cells, VASP's r²SCAN+rVV10 gave the saddles' heights over their two ends within 0.008 eV of this program's on average (1.0% of their mean size), and 0.04 eV at worst."], "search": "The learned potential PET-MAD relaxed 73 starts, and then 32 changes to the lowest. Some were set aside, as a spectator broke up (14 starts). Another learned potential relaxed the lowest again. DFT relaxed 4 of the proposed structures.", "reaction": "CH4(g) → CH2* + H2(g)", "its_energy_eV": {"covered": {"rev-vdW-DF2": 0.51, "r²SCAN+rVV10": 0.5, "optB88-vdW": 0.6, "RPBE": 1.17, "range": "0.67 eV, 96% of their mean size (0.10 eV without RPBE)", "signs": "agree"}, "clean": {"rev-vdW-DF2": 0.4, "r²SCAN+rVV10": 0.37, "optB88-vdW": 0.51, "RPBE": 0.94}}, "rise_from_the_clean_face_eV": {"rev-vdW-DF2": 0.1, "r²SCAN+rVV10": 0.13, "optB88-vdW": 0.09, "RPBE": 0.23, "range": "0.14 eV, 102% of their mean size (0.04 eV without RPBE)", "signs": "agree"}, "in_rev-vdW-DF2": {"bonded": "C to 3 Ru; H to 1 Ru", "bonded_on_the_clean_face": "C to 3 Ru; H to 1 Ru", "bonds_to_the_slab_Å": {"C1–Ru(s)": [2.06, 2.07, 2.17], "H2–Ru(s)": [1.81]}, "own_bonds_Å": {"C1–H2": 1.22, "C1–H3": 1.1}, "bader_charge_e": -0.5, "bader_charges_e": {"C1": -0.51, "H2": -0.04, "H3": 0.05}, "work_function_eV": {"the_layer_alone": 3.76, "with_it": 3.71}, "wavenumbers_cm-1": "305 380 447 510 658 684 1529 1854 2935", "to_the_nearest_spectators_Å": ["H3–H(l) 2.33", "H2–H(l) 2.34", "H2–H(l) 2.84"], "structure_Å": "C1 0.00 0.00 1.30; H2 1.01 -0.60 1.64; H3 -0.38 0.21 2.31; Ru(s) -1.32 -0.84 -0.06; Ru(s) 1.42 -0.84 -0.11; Ru(s) 0.08 1.55 -0.07; H(l) -0.43 2.49 2.78; H(l) 0.20 -2.61 2.51; H(l) 3.37 0.86 2.27"}, "notes": ["Some of the clean face's values are from a cell of another width."], "run_times": ["a search for a fragment's layers with the learned potential PET-MAD (244 atoms): 4,527 s on 16 vCPUs (AMD EPYC).", "anneals by molecular dynamics, and relaxations with a learned potential, and not DFT (148 atoms): 138 s on one shared H100.", "relaxations with a learned potential, and not DFT, 2 runs (148 to 151 atoms): 2 s each on one shared H100.", "rev-vdW-DF2 relaxation of a slab in our DFT code, 8 runs (148 to 151 atoms): 393 to 856 s each on 16 vCPUs (AMD EPYC, Intel Xeon).", "rev-vdW-DF2 single point on a slab in our DFT code, with a search for lower electronic states, 4 runs (148 to 151 atoms): 71 to 1,818 s each on 16 vCPUs (AMD EPYC, Intel Xeon).", "a search for a fragment's poses with the learned potential PET-MAD (103 atoms): 221 s on 16 vCPUs (Intel Xeon).", "a search for a fragment's poses among spectators with the learned potential PET-MAD (151 atoms): 527 s on 16 vCPUs (AMD EPYC).", "r²SCAN+rVV10 single point on a slab in our DFT code, with a search for lower electronic states, 2 runs (148 to 151 atoms): 371 to 512 s each on 16 vCPUs (AMD EPYC).", "optB88-vdW single point on a slab in our DFT code, with a search for lower electronic states, 2 runs (148 to 151 atoms): 160 to 236 s each on 16 vCPUs (AMD EPYC, Intel Xeon).", "RPBE single point on a slab in our DFT code, with a search for lower electronic states, 2 runs (148 to 151 atoms): 97 to 153 s each on 16 vCPUs (AMD EPYC).", "rev-vdW-DF2 force constants of an adsorbate by finite differences in our DFT code (151 atoms): 1,173 s on 16 vCPUs (AMD EPYC)."]}